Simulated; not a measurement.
{"material": "amorphous SiO₂/largely crystalline HfO₂ with an oxide layer of 50% In and 50% Sc", "family": "dipole layers between amorphous silica and largely crystalline hafnia", "design": {"dopant": "In", "codopant": "Sc", "share": 50}, "added_cations_1e14_per_cm2": {"In": 3.63, "Sc": 3.63}, "method": "Learned potentials made this structure. NEP89 quenched the two films, and PET-MAD relaxed them, and then, with every mass set to 25 u, melted the middle of the stack at 5000 K, held it at 3200 K for 4.5 ps, cooled it to 1400 K in 9 ps and then to 100 K, and relaxed it. r²SCAN at 500 eV (PAW, Γ point, dipole correction) then relaxed it for up to 12 steps, towards 0.12 eV/Å. Atoms tagged 0 stayed where the potentials put them, and those tagged 2 moved as one body. The undoped stacks' and crystalline oxides' values were calculated beforehand in the DFT code, with the same PAW files. A threshold shift is the vacuum step of a blank, which is the same stack with a layer of HfO₂, less this stack's.", "check_against_measurements": "This method missed its check: for six elements, differences between mean shifts were 0.32 V off, where 0.25 was allowed and predicting no change gives 0.44. That supports a large change's direction, and not its size. The other quantities are unchecked. No measured shift was compared for In. Measured with Sc alone, in other stacks: −0.05 V for a whole film of its oxide, with fixed charge taken out (Adachi et al., ECS Transactions 11(4), 157, 2007).", "limits": "There is no silicon channel, gate metal or fixed charge, and the layer was put at the interface by hand. The potentials have no explicit long-range electrostatics. PET-MAD's energies favour large dipoles more than r²SCAN's do, so it probably exaggerates differences between layers. The slab's free faces can set its gap. The melt's height is fixed by an assumed volume for each oxide, which the added thickness mostly repeats.", "note": "This is one small glass. Its step scatters from glass to glass by 0.6 to 1.2 V, depending on the layer, so only the mean of many is a prediction. A state's shares are as the DFT code divides it among the atoms, and another division would give other shares.", "zero_of_the_shifts": "The blank only adds HfO₂ to HfO₂, which should shift nothing, yet its vacuum step lies 0.26 ± 0.05 V from that of the stack with no layer, for an unknown cause. So the zero of these shifts is unsure by about that much, and those from the blank were mostly more negative than the measured ones. This layer's mean shift is negative from the blank and positive from the stack with no layer, so the calculation doesn't show which way it moves a threshold.", "threshold_shift_of_all_cells_V": {"mean": -0.08, "standard_error": 0.066, "cells": 127, "mean_from_the_stack_with_no_layer": 0.192}, "r2SCAN": {"vacuum_step_hafnia_less_silica_eV": -1.897, "slab_gap_eV": 3.625, "highest_filled_state_shares": {"Si": 0.0, "O": 0.95, "Hf": 0.0, "In": 0.04, "Sc": 0.0}, "lowest_empty_state_shares": {"Si": 0.04, "O": 0.56, "Hf": 0.07, "In": 0.29, "Sc": 0.04}, "threshold_shift_V": -0.245, "largest_force_left_eV_per_angstrom": 0.107, "dopants": {"In": {"effective_coordination_number": 4.16, "oxygen_bond_angstrom": 2.082, "share_of_its_oxygens_on_Si": 0.69, "share_of_its_oxygens_on_Hf": 0.19}, "Sc": {"effective_coordination_number": 4.57, "oxygen_bond_angstrom": 2.071, "share_of_its_oxygens_on_Si": 0.58, "share_of_its_oxygens_on_Hf": 0.42}}, "Si_O_Si_bridges": 40, "oxygens_on_one_Si": 16, "O_O_bonds": 0}, "structure_from_the_learned_potentials": {"cell_angstrom": [10.5, 10.5, 29.0], "elements": "Si Si O O O Si O Si Si O O Si O O Si O O O O O O Si O O Si Si Si Si O O O Si O O O O Si O Si O O O O O Si O O O Si O O Si O Si O O Si O O O Si O Si O O O O O Si O Si O Hf O Hf O O O O O O O O O Hf Hf Hf Hf O O O O O O O Hf Hf Hf O O O O O Hf Hf O O O O Hf O Hf O O O Hf O Hf Hf O Hf O O Hf O O O O Hf Hf Hf O Hf O O O O O Hf O Hf O O O In Sc O O O Sc In In O Sc O O In O O O O Sc O O", "tags": "11010011101110000100101101000010011000100000001101111100010111110011101111111111112121212122211211222122222122221212212212121221212111212111122211111111111111111111", "positions_angstrom": [[9.858, 6.904, 11.541], [5.769, 7.573, 9.613], [6.332, 1.3, 5.229], [2.261, 3.764, 12.421], [5.314, 8.679, 8.437], [4.929, 1.329, 6.083], [6.176, 2.004, 11.684], [8.741, 4.204, 10.509], [0.658, 1.774, 16.336], [9.841, 3.925, 6.957], [7.457, 4.323, 11.489], [10.033, 9.419, 15.191], [1.481, 1.136, 10.812], [1.359, 10.039, 5.476], [8.41, 9.022, 7.424], [3.289, 8.158, 5.656], [5.456, 6.79, 6.453], [9.576, 5.613, 10.564], [3.045, 9.826, 7.669], [9.927, 9.384, 6.995], [4.51, 6.653, 10.002], [8.284, 3.799, 7.418], [3.492, 2.594, 10.398], [5.828, 1.749, 15.386], [10.483, 0.13, 6.121], [1.477, 7.296, 13.628], [7.74, 1.018, 6.004], [6.879, 6.454, 7.147], [4.402, 2.863, 6.163], [0.426, 1.409, 6.991], [9.77, 0.546, 9.892], [3.821, 6.833, 6.436], [3.861, 0.31, 5.393], [4.792, 4.372, 11.624], [0.808, 6.729, 12.276], [8.003, 7.577, 6.819], [0.567, 2.962, 7.383], [3.082, 6.84, 7.914], [0.137, 1.891, 10.196], [7.867, 2.301, 6.99], [8.279, 9.181, 9.016], [9.19, 0.723, 5.25], [6.716, 6.516, 8.766], [3.444, 5.372, 5.809], [4.472, 10.071, 8.442], [1.948, 3.514, 6.808], [6.166, 3.779, 13.692], [4.134, 0.101, 9.948], [2.856, 9.693, 6.039], [0.576, 8.503, 14.311], [9.671, 2.929, 11.029], [3.492, 5.803, 9.106], [6.143, 8.352, 10.976], [5.463, 3.316, 15.062], [8.104, 3.951, 9.01], [0.556, 2.949, 9.001], [3.469, 4.04, 6.759], [10.25, 2.129, 17.694], [7.447, 10.14, 6.786], [8.75, 6.914, 12.692], [6.145, 3.571, 12.063], [3.721, 0.567, 12.263], [3.261, 3.996, 11.208], [9.93, 8.374, 10.79], [3.98, 4.497, 8.264], [5.157, 0.792, 7.617], [2.565, 5.12, 10.239], [6.077, 4.27, 16.224], [3.106, 1.113, 10.88], [7.414, 4.981, 6.722], [9.019, 9.673, 10.374], [7.964, 10.032, 11.553], [7.581, 6.563, 19.648], [1.06, 7.431, 18.049], [7.646, 1.304, 19.58], [0.56, 2.921, 15.214], [0.614, 10.063, 18.256], [5.897, 7.878, 20.093], [7.721, 10.402, 17.96], [0.158, 0.342, 15.708], [7.478, 5.248, 18.06], [9.446, 2.678, 20.034], [2.386, 9.585, 23.762], [5.868, 5.346, 19.926], [2.384, 2.901, 22.236], [2.584, 3.799, 18.337], [5.884, 8.15, 22.242], [9.244, 9.148, 18.385], [4.134, 6.746, 21.756], [5.884, 2.637, 20.112], [9.386, 9.581, 23.767], [7.634, 9.268, 21.949], [2.384, 1.525, 23.709], [9.384, 7.877, 19.997], [2.34, 0.1, 20.014], [4.136, 0.236, 23.334], [2.388, 9.106, 18.6], [9.252, 3.98, 18.155], [2.385, 6.775, 23.712], [0.634, 9.268, 21.946], [0.637, 6.747, 21.755], [7.501, 7.856, 18.067], [0.634, 4.018, 21.944], [5.884, 2.902, 22.237], [7.636, 0.234, 23.335], [2.382, 4.333, 23.763], [7.633, 6.748, 21.756], [2.429, 5.27, 19.888], [4.133, 1.497, 21.753], [7.635, 5.485, 23.335], [0.637, 1.496, 21.751], [9.385, 2.901, 22.236], [9.425, 5.363, 19.645], [5.886, 4.33, 23.766], [5.887, 0.125, 19.712], [4.134, 5.485, 23.337], [7.636, 1.497, 21.752], [5.839, 9.176, 18.248], [0.635, 5.484, 23.334], [9.385, 6.772, 23.709], [0.52, 1.173, 19.61], [4.135, 4.019, 21.948], [2.385, 7.84, 20.164], [9.385, 8.151, 22.24], [5.58, 9.759, 16.356], [4.138, 9.271, 21.945], [9.385, 1.521, 23.705], [4.123, 7.892, 18.189], [2.386, 8.151, 22.239], [4.131, 1.218, 19.69], [0.636, 0.236, 23.332], [2.935, 0.012, 15.297], [4.167, 6.483, 19.641], [0.828, 4.782, 17.875], [5.884, 9.579, 23.771], [4.352, 2.512, 18.09], [9.385, 4.331, 23.764], [2.117, 1.979, 17.094], [5.895, 3.939, 18.419], [7.584, 2.721, 18.131], [0.739, 6.314, 19.69], [5.886, 1.519, 23.704], [7.635, 4.019, 21.946], [5.882, 6.77, 23.711], [2.043, 3.978, 14.359], [0.313, 6.456, 16.428], [1.456, 6.047, 14.77], [2.972, 7.779, 13.374], [2.323, 2.621, 19.949], [5.958, 0.098, 11.522], [3.733, 9.592, 13.743], [7.262, 8.202, 12.974], [9.753, 8.389, 16.46], [3.998, 1.106, 16.385], [3.83, 3.283, 15.184], [4.125, 5.057, 18.07], [7.364, 6.004, 15.97], [8.607, 9.732, 14.501], [5.87, 9.825, 13.428], [3.912, 10.405, 18.111], [6.626, 7.398, 14.796], [6.824, 10.488, 15.146], [9.319, 0.114, 19.921], [9.281, 5.242, 16.37]]}, "structure_after_r2SCAN": {"cell_angstrom": [10.5, 10.5, 29.0], "elements": "Si Si O O O Si O Si Si O O Si O O Si O O O O O O Si O O Si Si Si Si O O O Si O O O O Si O Si O O O O O Si O O O Si O O Si O Si O O Si O O O Si O Si O O O O O Si O Si O Hf O Hf O O O O O O O O O Hf Hf Hf Hf O O O O O O O Hf Hf Hf O O O O O Hf Hf O O O O Hf O Hf O O O Hf O Hf Hf O Hf O O Hf O O O O Hf Hf Hf O Hf O O O O O Hf O Hf O O O In Sc O O O Sc In In O Sc O O In O O O O Sc O O", "tags": "11010011101110000100101101000010011000100000001101111100010111110011101111111111112121212122211211222122222122221212212212121221212111212111122211111111111111111111", "positions_angstrom": [[9.842, 6.934, 11.546], [5.765, 7.573, 9.611], [6.332, 1.3, 5.229], [2.237, 3.704, 12.349], [5.314, 8.679, 8.437], [4.929, 1.329, 6.083], [6.152, 2.044, 11.571], [8.733, 4.23, 10.504], [0.474, 1.88, 16.209], [9.841, 3.925, 6.957], [7.441, 4.362, 11.472], [9.912, 9.483, 15.122], [1.455, 1.144, 10.84], [1.359, 10.039, 5.476], [8.41, 9.022, 7.424], [3.289, 8.158, 5.656], [5.456, 6.79, 6.453], [9.564, 5.645, 10.567], [3.045, 9.826, 7.669], [9.927, 9.384, 6.995], [4.504, 6.656, 10.001], [8.284, 3.799, 7.418], [3.464, 2.57, 10.342], [5.727, 1.81, 15.366], [10.483, 0.13, 6.121], [1.471, 7.33, 13.611], [7.74, 1.018, 6.004], [6.879, 6.454, 7.147], [4.402, 2.863, 6.163], [0.426, 1.409, 6.991], [9.756, 0.575, 9.878], [3.821, 6.833, 6.436], [3.861, 0.31, 5.393], [4.756, 4.381, 11.536], [0.812, 6.782, 12.252], [8.003, 7.577, 6.819], [0.567, 2.962, 7.383], [3.082, 6.84, 7.914], [0.126, 1.912, 10.203], [7.867, 2.301, 6.99], [8.279, 9.181, 9.016], [9.19, 0.723, 5.25], [6.716, 6.516, 8.766], [3.444, 5.372, 5.809], [4.472, 10.071, 8.442], [1.948, 3.514, 6.808], [6.094, 3.777, 13.609], [4.112, 0.096, 9.945], [2.856, 9.693, 6.039], [0.472, 8.402, 14.432], [9.665, 2.961, 11.03], [3.49, 5.807, 9.1], [6.146, 8.36, 10.964], [5.344, 3.348, 14.956], [8.104, 3.951, 9.01], [0.556, 2.949, 9.001], [3.469, 4.04, 6.759], [10.038, 2.252, 17.538], [7.447, 10.14, 6.786], [8.755, 6.946, 12.719], [6.111, 3.597, 11.978], [3.718, 0.567, 12.258], [3.229, 3.978, 11.139], [9.905, 8.413, 10.817], [3.98, 4.497, 8.264], [5.157, 0.792, 7.617], [2.531, 5.123, 10.204], [5.886, 4.377, 16.09], [3.082, 1.108, 10.883], [7.414, 4.981, 6.722], [9.005, 9.707, 10.362], [7.939, 10.074, 11.525], [7.4, 6.721, 19.493], [0.951, 7.551, 17.854], [7.441, 1.488, 19.412], [0.379, 2.983, 15.05], [0.406, 10.2, 18.142], [5.678, 8.041, 19.948], [7.513, 10.612, 17.718], [0.014, 0.419, 15.604], [7.3, 5.435, 17.876], [9.269, 2.847, 19.88], [2.191, 9.746, 23.606], [5.694, 5.516, 19.767], [2.189, 3.062, 22.081], [2.392, 3.972, 18.21], [5.689, 8.311, 22.086], [9.011, 9.338, 18.268], [3.94, 6.908, 21.6], [5.695, 2.808, 19.957], [9.191, 9.742, 23.611], [7.439, 9.43, 21.794], [2.189, 1.686, 23.553], [9.219, 8.038, 19.848], [2.154, 0.263, 19.853], [3.942, 0.397, 23.178], [2.195, 9.268, 18.436], [9.084, 4.155, 17.996], [2.19, 6.936, 23.556], [0.44, 9.429, 21.79], [0.442, 6.909, 21.599], [7.308, 8.069, 17.987], [0.439, 4.18, 21.788], [5.69, 3.063, 22.081], [7.441, 0.395, 23.179], [2.187, 4.494, 23.607], [7.438, 6.91, 21.6], [2.244, 5.43, 19.755], [3.938, 1.658, 21.597], [7.44, 5.646, 23.179], [0.442, 1.658, 21.595], [9.19, 3.062, 22.08], [9.225, 5.537, 19.488], [5.691, 4.491, 23.61], [5.713, 0.295, 19.561], [3.939, 5.646, 23.182], [7.441, 1.658, 21.596], [5.619, 9.324, 18.117], [0.44, 5.645, 23.178], [9.19, 6.933, 23.554], [0.327, 1.33, 19.461], [3.94, 4.18, 21.793], [2.175, 8.007, 20.005], [9.19, 8.312, 22.085], [5.37, 9.775, 16.182], [3.943, 9.432, 21.789], [9.19, 1.682, 23.549], [3.926, 8.051, 18.049], [2.191, 8.312, 22.084], [3.941, 1.381, 19.539], [0.441, 0.397, 23.177], [2.75, 0.065, 15.239], [3.975, 6.645, 19.493], [0.631, 4.909, 17.775], [5.689, 9.74, 23.615], [4.156, 2.681, 17.955], [9.19, 4.492, 23.608], [1.92, 2.111, 16.978], [5.705, 4.113, 18.263], [7.405, 2.912, 17.988], [0.556, 6.479, 19.519], [5.691, 1.68, 23.548], [7.44, 4.18, 21.791], [5.687, 6.931, 23.556], [1.916, 4.015, 14.257], [0.15, 6.664, 16.211], [1.446, 6.063, 14.718], [2.929, 7.895, 13.39], [2.127, 2.78, 19.809], [5.907, 0.146, 11.486], [3.819, 9.639, 13.832], [7.296, 8.318, 12.902], [9.526, 8.526, 16.405], [3.798, 1.256, 16.246], [3.71, 3.268, 15.054], [3.932, 5.226, 17.929], [7.222, 6.029, 15.727], [8.528, 9.77, 14.36], [5.877, 9.952, 13.411], [3.75, 10.562, 17.976], [6.508, 7.484, 14.64], [6.775, 10.568, 15.191], [9.089, 0.292, 19.767], [9.153, 5.377, 16.2]]}, "run_times": ["melt and quench of 2 cells with the learned potential PET-MAD, 64 runs (164 atoms): 2,557 to 7,213 s each on 4 vCPUs (AMD EPYC, Intel Xeon).", "r²SCAN relaxation, 128 runs (164 atoms): 101 to 719 s each on 16 vCPUs (AMD EPYC, Intel Xeon).", "HSE06 single point, 4 runs (164 atoms): 594 to 761 s each on 16 vCPUs (AMD EPYC, Intel Xeon)."]}